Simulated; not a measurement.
{"formula": "Pd8Cu2In", "space_group": "C2/m", "property": "plasma frequency and Fermi velocity", "method": {"name": "r²SCAN", "program": "The DFT code and BoltzTraP2 26.3.1", "known_error": "In our tests on 28 metals, its plasma frequencies missed the measured ones by 13% in the median and were mostly too high, most of all in the magnets Fe and FeSn, at 1.7 and 2.6 times the measured."}, "notes": ["BoltzTraP2 interpolated the bands from 7676 irreducible k-points. The sums over the Fermi surface are at 300 K, without spin–orbit coupling. The plasma frequency is Drude's, unscreened. All electrons are taken to have one mean free path λ, which isn't calculated. Correlations that make electrons heavier are left out."], "values": {"plasma_frequency_eV": 4.16, "rms_fermi_velocity_1e5_m_per_s": 3.94, "resistivity_times_mean_free_path_1e-16_ohm_m2": 13.7, "lowest_plasma_frequency_eV": 3.73, "highest_plasma_frequency_eV": 4.66, "resistivity_times_mean_free_path_along_best_axis_1e-16_ohm_m2": 12.1, "resistivity_times_mean_free_path_along_worst_axis_1e-16_ohm_m2": 16.8}, "structure": {"cell": {"a": 13.853, "b": 3.933, "c": 6.227, "beta": 107.2}, "sites": [["Pd", "4i", 0.0976, 0, 0.4635], ["Pd", "4i", 0.1837, 0, 0.9156], ["Pd", "4i", 0.3567, 0, 0.8001], ["Pd", "4i", 0.4516, 0, 0.2733], ["Cu", "4i", 0.2726, 0, 0.3622], ["In", "2a", 0, 0, 0]], "relaxed_in": "r²SCAN", "starting_structure": "a calculated one from the Alexandria database"}, "ground_state": {"method": "r²SCAN", "program": "dft", "energy_above_hull_meV_per_atom": 12, "magnetic_order": "none"}, "notes_on_the_results": {"notes": ["The plasma frequency is 4.66 eV at 28° from [101], 4.05 along b and 3.73 at 15° from [10−1], with a root mean square of 4.16. On their own k-mesh, these sums have 0.63 states per eV and atom at the Fermi level.", "The resistivity times λ is 12.1 × 10⁻¹⁶ Ω m² at 28° from [101], 13.1 along b and 16.8 at 14° from [10−1], with a harmonic mean of 13.7."]}, "run_times": {"this_property": ["r²SCAN single point with band energies, 22 runs (11 atoms, 336 k-points): from 16 s (bands at 128 k-points) to 34 s (bands at 700 k-points) on 16 vCPUs (AMD EPYC), summing to 9.2 min.", "BoltzTraP2, band interpolation and Boltzmann transport, 4 runs (11 atoms, 9 bands): from 7 s (128 irreducible k-points) to 43 s (2,799 irreducible k-points) on 4 vCPUs (AMD EPYC), summing to 68 s.", "BoltzTraP2, band interpolation and Boltzmann transport (11 atoms, 9 bands, 7,676 irreducible k-points): 3.7 min on 32 vCPUs (AMD EPYC).", "Together these used 4.5 vCPU-hours."]}}